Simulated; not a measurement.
{"material": "amorphous Ge₂₈Se₄₉S₂₃", "family": "selector and phase-change alloys", "design": {"base": "Se", "second": "Ge", "second_percent": 28, "third": "S", "third_percent": 23, "fourth": null, "fourth_percent": 0}, "nominal_atomic_percent": {"Ge": 28.0, "S": 23.0, "Se": 49.0}, "method": "One cell of this glass, which learned potentials quenched from the melt and DFT then relaxed. One cell's values scatter about the glass's. The melts were cooled under a load, which was chosen to bring six trial glasses near their measured densities. So fast a quench leaves more disorder than a real glass has, and the composition may really crystallise or unmix. VASP then calculated the cells in r²SCAN+rVV10 at one k-point, without spin. A learned potential proposes how the ions follow a strain or a field, and directions in which it slides are pinned. That can leave one cell's modulus a fifth too high. The moduli are Voigt's averages, an upper bound. Neighbours are counted within 0.4 Å of the sum of their covalent radii but not across four-membered rings, and their means are over the atoms. The mean bond length averages each kind of bond's median. The formation energy is from the elements' crystals and molecules, with no correction. The electrons' responses are plain r²SCAN's. The spectrum is of independent electrons on a finer mesh, with the empty bands raised by HSE06's shift. Tauc's line is fitted where α is 100,000 to 400,000 per cm. The index is at 1550 nm, from that spectrum alone. The index leaves out the defects' absorption, below the Tauc gap or under 0.25 eV in r²SCAN. A nearly gapless cell's index can be a fifth from the others'.", "check_against_measurements": {"summary": "Against measurements on chalcogenide films and glasses, this method's mean error, and its root-mean-square error in a change, were: density 3% low and 4% (32 cases, and 1 with no value); Young's modulus 14% low and 20% (32 cases); index 7% high and 11% (18 cases); dielectric constant κ 4% high and 24% (8 cases, and 2 with no value); Tauc gap 22% low and 29% (27 cases). Over amorphous materials of all sorts, they were 1% high and 2% for 50 bond lengths, and 1% high and 13% for 53 coordination numbers. Between like materials the Tauc gap did no better than predicting no change. There were too few cases to judge dielectric constant κ. No formation energy or thermal conductivity was compared.", "properties": {"density": {"bar": "met", "least_change_taken_as_resolved": "10%"}, "Young's modulus": {"bar": "missed, with an error in a change of 20%, against a bar of 13% and 44% for predicting no change", "least_change_taken_as_resolved": "22%"}, "refractive index": {"bar": "missed, with an error in a change of 11%, against a bar of 3.5% and 22% for predicting no change", "least_change_taken_as_resolved": "13%"}, "mean bond length": {"bar": "missed, with an error in a change of 2.7% among films, against a bar of 2% and 22% for predicting no change", "least_change_taken_as_resolved": "4%"}, "mean coordination number": {"bar": "missed, with an error in a change of 13% (15% among films), against a bar of 10% and 69% for predicting no change", "least_change_taken_as_resolved": "17%"}}, "failed": {"Tauc gap, between like materials": "an error in a change of 29%, against a bar of 9% and 24% for predicting no change"}}, "atoms_in_the_cell": {"Ge": 28, "S": 23, "Se": 49}, "density_g_per_cm3": 3.84, "youngs_modulus_gpa": 18.653, "mean_coordination": 2.58, "mean_bond_length_angstrom": 2.327, "formation_energy_ev_per_atom": -0.186, "bulk_modulus_gpa": 13.34, "shear_modulus_gpa": 7.362, "failures": [], "structure_from_the_learned_potential": {"cubic_cell_side_angstrom": 14.154, "positions_angstrom": {"Ge": [[11.982, 11.118, 0.062], [11.029, 5.25, 10.561], [1.694, 6.996, 9.738], [4.453, 13.656, 12.342], [6.545, 4.651, 13.896], [12.506, 11.749, 10.864], [4.532, 8.236, 8.025], [9.555, 9.041, 4.181], [12.781, 8.606, 2.646], [2.991, 0.42, 9.327], [9.216, 10.805, 12.346], [4.252, 10.22, 13.493], [10.172, 6.966, 7.117], [10.645, 1.112, 3.631], [2.478, 4.421, 8.315], [6.334, 1.215, 9.58], [3.592, 3.814, 1.463], [6.681, 8.139, 12.791], [0.706, 5.857, 1.13], [3.111, 0.401, 2.037], [13.792, 1.578, 7.141], [0.16, 12.69, 8.618], [13.54, 5.785, 12.017], [4.882, 10.076, 5.625], [2.153, 11.242, 3.817], [5.928, 4.73, 8.329], [9.083, 12.863, 4.189], [11.769, 3.552, 6.137]], "S": [[13.636, 11.181, 12.693], [9.404, 3.755, 10.364], [2.365, 12.518, 8.869], [0.662, 4.613, 13.429], [3.721, 11.952, 5.223], [8.208, 6.267, 6.29], [13.097, 4.444, 10.287], [7.718, 2.781, 0.0], [5.928, 6.83, 9.076], [8.73, 0.383, 2.732], [10.299, 11.694, 10.591], [2.853, 8.849, 9.367], [13.837, 2.938, 5.415], [6.232, 10.11, 3.868], [6.112, 10.872, 0.435], [2.785, 9.579, 2.45], [10.745, 7.668, 2.84], [13.968, 4.942, 2.964], [4.457, 8.129, 12.733], [3.021, 1.005, 11.47], [11.076, 13.529, 4.956], [0.264, 7.716, 11.271], [4.816, 0.506, 8.098]], "Se": [[3.837, 7.934, 5.777], [8.673, 12.541, 13.915], [10.447, 9.235, 6.381], [1.818, 2.231, 1.279], [7.487, 9.702, 11.178], [4.889, 13.963, 0.52], [13.215, 13.967, 10.267], [2.221, 10.426, 0.493], [7.291, 8.207, 4.258], [4.402, 3.845, 13.372], [7.351, 12.749, 5.847], [12.051, 5.885, 6.167], [4.22, 4.152, 6.775], [13.739, 7.851, 0.597], [0.35, 10.425, 5.212], [0.953, 6.065, 7.649], [7.048, 8.906, 0.847], [2.901, 6.043, 2.001], [5.838, 3.413, 10.304], [2.92, 5.109, 10.519], [8.496, 13.029, 7.847], [1.336, 2.224, 8.837], [12.469, 1.698, 2.209], [12.095, 4.037, 2.267], [1.301, 13.151, 2.675], [8.315, 4.779, 2.9], [5.796, 10.222, 7.796], [9.337, 10.966, 2.818], [9.514, 3.756, 0.791], [11.332, 6.165, 12.721], [10.572, 9.335, 13.58], [10.13, 1.903, 11.404], [10.282, 7.239, 9.47], [12.925, 10.948, 2.238], [6.5, 5.818, 1.817], [11.738, 2.181, 8.1], [7.578, 6.042, 12.239], [6.663, 14.035, 11.499], [9.858, 2.964, 4.87], [10.919, 13.248, 13.994], [13.389, 10.575, 8.972], [7.933, 4.241, 7.118], [8.403, 1.162, 8.409], [4.322, 1.1, 3.942], [0.055, 8.222, 4.533], [3.669, 11.532, 11.631], [14.129, 13.551, 6.412], [5.263, 3.092, 3.027], [11.226, 2.509, 13.282]]}}, "structure_relaxed_by_dft": {"cubic_cell_side_angstrom": 14.214, "positions_angstrom": {"Ge": [[11.981, 11.15, 14.213], [10.997, 5.212, 10.569], [1.691, 7.014, 9.79], [4.503, 13.705, 12.401], [6.645, 4.54, 13.929], [12.429, 11.814, 10.825], [4.547, 8.25, 8.092], [9.641, 9.109, 4.188], [12.892, 8.704, 2.606], [2.963, 0.429, 9.407], [9.189, 10.812, 12.412], [4.305, 10.254, 13.504], [10.046, 7.041, 7.163], [10.703, 1.197, 3.823], [2.523, 4.406, 8.426], [6.35, 1.213, 9.642], [3.637, 3.814, 1.436], [6.695, 8.081, 12.876], [0.732, 5.872, 1.082], [3.187, 0.422, 2.028], [13.878, 1.724, 7.2], [0.058, 12.838, 8.606], [13.529, 5.8, 12.032], [4.971, 10.056, 5.66], [2.253, 11.297, 3.77], [5.971, 4.74, 8.456], [9.089, 12.99, 4.309], [11.864, 3.729, 6.196]], "S": [[13.578, 11.149, 12.617], [9.421, 3.658, 10.446], [2.263, 12.615, 8.896], [0.604, 4.622, 13.441], [3.849, 11.955, 5.186], [8.139, 6.216, 6.274], [13.094, 4.459, 10.291], [7.861, 2.689, 14.192], [5.951, 6.859, 9.167], [8.852, 0.438, 2.802], [10.226, 11.64, 10.584], [2.837, 8.88, 9.405], [13.991, 3.178, 5.548], [6.33, 10.067, 3.908], [6.16, 10.86, 0.42], [2.782, 9.624, 2.367], [10.856, 7.763, 2.829], [14.048, 4.97, 2.935], [4.455, 8.158, 12.727], [3.028, 0.979, 11.564], [10.982, 13.703, 5.262], [0.223, 7.736, 11.29], [4.813, 0.428, 8.199]], "Se": [[3.879, 7.94, 5.832], [8.701, 12.589, 13.953], [10.381, 9.318, 6.445], [1.864, 2.223, 1.235], [7.512, 9.63, 11.247], [4.939, 13.945, 0.528], [13.115, 14.061, 10.267], [2.26, 10.537, 0.425], [7.421, 8.161, 4.117], [4.48, 3.742, 13.424], [7.266, 12.917, 5.876], [12.035, 6.072, 6.3], [4.277, 4.122, 6.892], [13.835, 7.885, 0.56], [0.43, 10.541, 5.173], [0.996, 6.025, 7.704], [6.994, 8.842, 0.88], [2.96, 6.08, 1.871], [5.808, 3.386, 10.405], [2.955, 5.166, 10.611], [8.388, 13.023, 7.908], [1.305, 2.263, 9.011], [12.604, 1.606, 2.436], [12.228, 3.942, 2.237], [1.388, 13.248, 2.737], [8.399, 4.853, 2.895], [5.816, 10.244, 7.865], [9.451, 11.102, 2.927], [9.677, 3.658, 0.738], [11.316, 6.191, 12.712], [10.52, 9.379, 13.725], [10.233, 1.82, 11.499], [10.14, 7.197, 9.524], [13.029, 11.032, 2.137], [6.518, 5.722, 1.778], [11.78, 2.27, 8.105], [7.613, 5.994, 12.275], [6.716, 14.152, 11.588], [9.974, 3.204, 4.852], [10.94, 13.294, 13.911], [13.323, 10.712, 8.882], [7.982, 4.251, 7.267], [8.435, 1.092, 8.48], [4.371, 1.159, 3.918], [0.091, 8.335, 4.504], [3.795, 11.578, 11.619], [0.008, 13.774, 6.407], [5.337, 3.152, 2.971], [11.402, 2.517, 13.309]]}}, "run_times": ["melt and quench on a learned NEP in LAMMPS, and an anneal on PET-MAD-S 1.6, 6 runs (100 atoms): 662 to 1,151 s each on 4 vCPUs (AMD EPYC, Intel Xeon).", "r²SCAN+rVV10 relaxation in VASP, 6 runs (100 atoms): 329 to 2,571 s each on 16 vCPUs (AMD EPYC, Intel Xeon).", "r²SCAN response to a field in VASP, 4 runs (100 atoms): 1,100 to 1,760 s each on 16 vCPUs (Intel Xeon).", "r²SCAN+rVV10 force constants in VASP, 4 runs (100 atoms): 695 to 991 s each on 16 vCPUs (AMD EPYC, Intel Xeon).", "r²SCAN+rVV10 elastic constants in VASP, 6 runs (100 atoms): 583 to 1,169 s each on 16 vCPUs (AMD EPYC, Intel Xeon).", "HSE06 levels in VASP, 4 runs (100 atoms): 153 to 191 s each on 16 vCPUs (Intel Xeon).", "r²SCAN optical spectrum in VASP, 4 runs (100 atoms): 513 to 799 s each on 16 vCPUs (AMD EPYC, Intel Xeon)."]}